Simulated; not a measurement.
{"formula": "SrRhSbO6", "space_group": "P312", "property": "orbital make-up of the electronic states", "method": {"name": "r²SCAN, with Löwdin's projections of the states", "program": "our DFT code", "known_error": "In our tests on 61 crystals, our DFT code and VASP agreed within 0.05 eV on a centre and 1 point on a share nine times in ten, but another choice of orbitals often changes a share by 10 to 60% of itself, and typically moves a centre by 0.1 eV, or by 0.3 for an early metal's d and 0.7 for a metal's p."}, "notes": ["Our DFT code projects the states on free atoms' orbitals, made orthogonal by Löwdin's method, and our own script averages over energy, so counts and shares are approximate.", "A shell's centre is the mean energy of the middle 80% of its filled states, over all its element's atoms, and its marks are the means around their 10% and 90% points. Its count includes its share of the bonds, so a formally empty shell has one too.", "What a shell has below the lowest energy that is counted, as in the 2s bands of N, O and F, is left out, so its count can be short.", "Energies are from the valence-band top, and states are counted down to −12 eV, or −17 for Sb 5s. A shell may have gaps between its marks, so its centre is a mean and needn't be a level. Weight in a distant band can pull a mark far out, and the centre too.", "The shares of the highest filled and the lowest empty state are means over any states that are degenerate with them. Those within 0.3 eV can differ, since a flatter band nearby can outweigh that state.", "The rest of the states lies in shells that aren't named, such as most elements' outer s, or in no orbital, as between the atoms. Most metals' empty p shells aren't projected on, so their neighbours' counts and shares take in part of that weight.", "The empty d shell of Sr is projected on for the shares, and not for the counts.", "The d shell of Sr is wide enough to take in part of the neighbours' states, so its weight in the filled states can be too high.", "These states are calculated without spin–orbit coupling, which would split Sb 5p.", "The remaining notes are on the crystal's structure and ground state.", "The ground state's two gaps alone don't show whether spin–orbit coupling has inverted the bands.", "The magnetic orders were compared without spin–orbit coupling, which is strong on Rh, and can change which is lowest.", "r²SCAN can choose the wrong magnetic order, or give one to a crystal that really has none."], "caution": "The crystal's structure or ground state is in some doubt; see the notes after the results.", "structure": {"cell": {"a": 5.234, "c": 5.391}, "sites": [["Sr", "1a", 0, 0, 0], ["Rh", "1d", "1/3", "2/3", 0.5], ["Sb", "1f", "2/3", "1/3", 0.5], ["O", "6l", 0.0049, 0.3805, 0.2962]], "relaxed_in": "r²SCAN", "starting_structure": "a calculated one from the Alexandria database"}, "values": {"filled_shells": {"Rh 4d": {"electrons_per_atom": 6.7, "centre_eV": -4.24, "lower_mark_eV": -6.5, "upper_mark_eV": -0.7}, "Sb 5s": {"electrons_per_atom": 0.7, "centre_eV": -8.21, "lower_mark_eV": -8.7, "upper_mark_eV": -4.5}, "Sb 5p": {"electrons_per_atom": 1.0, "centre_eV": -5.16, "lower_mark_eV": -6.6, "upper_mark_eV": -2.6}, "O 2p": {"electrons_per_atom": 4.9, "centre_eV": -3.16, "lower_mark_eV": -6.2, "upper_mark_eV": -1.3}}, "shares_within_0.3_eV_of_the_valence_band_top_percent": {"O 2p": 48, "Rh 4d": 47, "Sr 4d": 1, "Sb 5p": 1, "Sb 5s": 1, "the rest": 2}, "shares_within_0.3_eV_of_the_conduction_band_bottom_percent": {"Rh 4d": 49, "O 2p": 46, "Sr 4d": 1, "Sb 5p": 1, "the rest": 2}, "shares_of_the_highest_filled_state_percent": {"O 2p": 54, "Rh 4d": 43, "Sb 5p": 1, "Sr 4d": 1, "the rest": 1}, "shares_of_the_lowest_empty_state_percent": {"Rh 4d": 51, "O 2p": 44, "Sr 4d": 1, "Sb 5s": 1, "Sb 5p": 1, "the rest": 3}}, "ground_state": {"method": "r²SCAN", "program": "our DFT code", "energy_above_hull_meV_per_atom": 82, "magnetic_order": "antiferromagnetic"}, "notes_on_the_results": {"notes": ["The remaining notes are on the crystal's structure and ground state.", "Without a U, the gap in r²SCAN of a compound with moments on an open d shell can be several times too narrow."]}, "run_times": {"this_property": ["Our DFT code, r²SCAN single point with density of states, 2 runs (18 atoms, 147 k-points, 864-point k-mesh for the density of states, spin-polarised): 42 to 48 s each on 16 vCPUs (AMD EPYC).", "Of these, the runs added for the analysis of the shells (methods run: r²SCAN) used 13 vCPU-minutes.", "Of these, the runs added for the analysis of the band edges (methods run: r²SCAN) used 11 vCPU-minutes.", "A calculation may also rest on runs that weren't added for it."]}}